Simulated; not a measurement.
{"formula": "HfAl3", "space_group": "Pm-3m", "property": "orbital make-up of the electronic states", "method": {"name": "r²SCAN, with Löwdin's projections of the states", "program": "our DFT code", "known_error": "In our tests on 61 crystals, our DFT code and VASP agreed within 0.05 eV on a centre and 1 point on a share nine times in ten, but another choice of orbitals often changes a share by 10 to 60% of itself, and typically moves a centre by 0.1 eV, or by 0.3 for an early metal's d and 0.7 for a metal's p."}, "notes": ["Our DFT code projects the states on free atoms' orbitals, made orthogonal by Löwdin's method, and our own script averages over energy, so counts and shares are approximate.", "A shell's centre is the mean energy of the middle 80% of its filled states, over all its element's atoms, and its marks are the means around their 10% and 90% points. Its count includes its share of the bonds, so a formally empty shell has one too.", "Energies are from the Fermi level, and states are counted down to −17 eV. A shell may have gaps between its marks, so its centre is a mean and needn't be a level. Weight in a distant band can pull a mark far out, and the centre too.", "Densities of states are of both spins, and are converged to about 5%, except beside narrow peaks and in dips. Those at the Fermi level are averaged over about 0.1 eV, so beside a steep edge they take in its tail.", "The rest of the states lies in shells that aren't named, such as most elements' outer s, or in no orbital, as between the atoms. Most metals' empty p shells aren't projected on, so their neighbours' counts and shares take in part of that weight.", "These states are calculated without spin–orbit coupling, which would split Hf 5d."], "caution": "The crystal's structure or ground state is in some doubt; see the notes after the results.", "values": {"filled_shells": {"Hf 5d": {"electrons_per_atom": 3.6, "centre_eV": -2.99, "lower_mark_eV": -6.2, "upper_mark_eV": -0.7}, "Al 3p": {"electrons_per_atom": 2.1, "centre_eV": -4.29, "lower_mark_eV": -8.4, "upper_mark_eV": -1.4}}, "states_at_the_fermi_level_per_eV_per_atom": 0.41, "mean_states_per_eV_per_atom_in_ranges_from_the_fermi_level": {"−1.5 to 0 eV": 0.28, "−0.3 to 0 eV": 0.36, "0 to 0.3 eV": 0.53, "0 to 1.5 eV": 0.56}, "shares_at_the_fermi_level_percent": {"Hf 5d": 45, "Al 3p": 34, "the rest": 22}, "states_at_the_fermi_level_per_eV_per_atom_of_its_element": {"Hf 5d": 0.72, "Al 3p": 0.18}}, "structure": {"cell": {"a": 4.062}, "sites": [["Hf", "1a", 0, 0, 0], ["Al", "3c", 0, 0.5, 0.5]], "relaxed_in": "r²SCAN", "starting_structure": "a calculated one from the Open Quantum Materials Database"}, "ground_state": {"method": "r²SCAN", "program": "our DFT code", "energy_above_hull_meV_per_atom": 30, "magnetic_order": "none"}, "notes_on_the_results": {"notes": ["Within 1.5 eV of the Fermi level the density of states, per eV and atom and averaged over about 0.1 eV, is highest (0.78) at +1.05 eV. Within 1.5 eV of the Fermi level it is lowest (0.21) at −0.55 eV.", "The remaining notes are on the crystal's structure and ground state.", "The crystal lies 30 meV per atom above another structure of this formula, one from the Materials Project in space group I4/mmm."]}, "run_times": {"this_property": ["Our DFT code, r²SCAN single point with density of states (4 atoms, 9×9×9 k-mesh, 16×16×16 k-mesh for the density of states): 7 s on 4 vCPUs (AMD EPYC)."]}}